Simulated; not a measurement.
{"formula": "Ba4BiPO", "space_group": "I4mm", "property": "large polarons", "method": {"name": "r²SCAN+rVV10, by Fröhlich's model and Feynman's solution of it, from the band masses, the Born charges and the vibrations at Γ, with the response to a field in r²SCAN", "program": "dft", "known_error": "In our tests on six simple semiconductors and halides, the electrons' coupling lay within 20% of the value that follows from measurements in five (listed by Devreese, arXiv:cond-mat/0004497) and was half of it in CuCl (whose measured phonon we took from memory), and holes, edges of d or f bands and compounds of Pb, Bi or Po weren't tested."}, "notes": ["Spin–orbit coupling is left out. Where an edge is made of the levels of Bi, other than s levels, it can change that carrier's mass severalfold, and the other values change with the mass.", "Masses are in electron masses, at the polar phonons' energy from each band edge, and α is the Fröhlich coupling. The model leaves out short-range forces, which can trap a carrier whatever its α.", "Here k is in the reciprocal vectors of the cell that is given.", "The remaining notes are on the crystal's structure and ground state.", "The ground state's two gaps alone don't show whether spin–orbit coupling has inverted the bands.", "Without spin–orbit coupling, the gap in r²SCAN+rVV10 of a compound of Pb, Bi or Po can be far wider than the real one, as it is in PbTe and Bi₂Te₃.", "With spin–orbit coupling a gap in r²SCAN+rVV10 is usually too narrow, unless the bands are inverted, so it needn't be nearer the real one than the gap without."], "caution": "Some of these results are doubtful; see the notes after them.", "values": {"electron_frohlich_coupling": 1.3, "electron_polaron_binding_meV": 27, "electron_polaron_mass_m_e": 0.33, "hole_frohlich_coupling": 1.59, "hole_polaron_binding_meV": 33, "hole_polaron_mass_m_e": 0.52, "mean_longitudinal_polar_phonon_meV": 20}, "structure": {"cell": {"a": 5.148, "c": 18.263}, "sites": [["Ba", "2a", 0, 0, 0], ["Ba", "2a", 0, 0, 0.3603], ["Ba", "4b", 0, 0.5, 0.1601], ["Bi", "2a", 0, 0, 0.8055], ["P", "2a", 0, 0, 0.536], ["O", "2a", 0, 0, 0.1389]], "relaxed_in": "r²SCAN+rVV10", "starting_structure": "a calculated one from the Open Quantum Materials Database"}, "ground_state": {"method": "r²SCAN+rVV10", "program": "dft", "energy_above_hull_meV_per_atom": 2, "magnetic_order": "none"}, "notes_on_the_results": {"notes": ["ε∞ is 8.02 and ε₀ is 32.8, and 1/ε∞ − 1/ε₀, as a mean over directions, is 0.0921. The longitudinal polar modes that screen most lie between 5 and 38 meV. One mean stands for them only roughly.", "Electrons, at the zone-boundary point k = (0, 0, 1): the conductivity mass is 0.25, and α uses ⟨√m⟩² = 0.28. Summed over the polar modes, α is 1.30, and with a mean phonon of 20 meV the length √(ħ/2mω) is 25.8 Å. The polaron is bound by 27.0 meV, and its mass is 0.33. With the band's anisotropy, the coupling is taken to add to the polaron's mass as α = 1.53 would in a round band. By direction and band, the masses run from about 0.18 to 0.89 or more, so one mass stands for them only roughly.", "Holes, at the zone-boundary point k = (0, 0, 1): the conductivity mass is 0.36, and α uses ⟨√m⟩² = 0.42, over 2 bands. Summed over the polar modes, α is 1.59, and with a mean phonon of 20 meV the length √(ħ/2mω) is 21.1 Å. The polaron is bound by 33.1 meV, and its mass is 0.52. With the band's anisotropy, the coupling is taken to add to the polaron's mass as α = 1.97 would in a round band. The bands' mixing, which is left out, would make the polaron heavier. By direction and band, the masses run from about 0.13 to 1.5 or more, so one mass stands for them only roughly.", "With so narrow a calculated gap, ε∞ and a light band's mass can be far off, and the polarons' values with them.", "Spin–orbit coupling may invert the bands, and these values, which leave it out, could then be far off."]}, "run_times": {"this_property": ["r²SCAN+rVV10 finite-difference Γ-point phonons with their ground state, 2 runs (7 atoms): 38 s (100 k-points) and 84 s (392 k-points) on 16 vCPUs (AMD EPYC).", "r²SCAN DFPT permittivity and Born charges with their ground state (7 atoms, 100 k-points, 600-point k-mesh for the density and further k-points of its own for the field's response): 57 s on 16 vCPUs (AMD EPYC).", "r²SCAN+rVV10 single point with band energies (7 atoms, 100 k-points, bands at 49 k-points): 23 s on 4 vCPUs (AMD EPYC).", "Together these used 49 vCPU-minutes."]}}